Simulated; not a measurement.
{"formula": "BaAg2Bi2O6", "space_group": "C2/m", "property": "Bader charges", "method": {"name": "r²SCAN, with Bader's analysis of the density", "program": "our DFT code", "known_error": "In our tests on over 100 crystals, our DFT code's and VASP's mean charges of an element differed by 0.01 e in the median, and by about 0.3 e at most, in perchlorates, where our DFT code's match a calculation with all the electrons."}, "notes": ["A Bader charge is not an oxidation state: in a salt it's usually smaller, and in an alloy it also counts how the atoms share the space.", "Our own script averages the atoms' charges, and gives any maximum of the density on a bond between two like atoms of a non-metal or metalloid to those atoms.", "Electrons between the atoms, as in an electride, count as an atom's unless the density has a maximum there.", "The values leave out spin–orbit coupling.", "The remaining notes are on the crystal's structure and ground state.", "r²SCAN puts Cu's and Ag's filled d levels too high, so such a compound's gap is typically 0.8 to 1.5 eV too narrow, and can close."], "structure": {"cell": {"a": 6.459, "b": 10.771, "c": 6.985, "beta": 113.98}, "sites": [["Ag", "4g", 0, 0.1988, 0], ["Ba", "2c", 0, 0, 0.5], ["Bi", "4h", 0, 0.3406, 0.5], ["O", "4i", 0.4515, 0, 0.669], ["O", "8j", 0.1246, 0.1951, 0.3209]], "relaxed_in": "r²SCAN", "starting_structure": "a calculated one from the Alexandria database"}, "values": {"mean_charges_e": {"Ag": 0.53, "Ba": 1.61, "Bi": 2.14, "O": -1.16}, "mean_basin_volumes_Å3": {"Ag": 30.0, "Ba": 26.0, "Bi": 16.4, "O": 16.3}}, "ground_state": {"method": "r²SCAN", "program": "our DFT code", "energy_above_hull_meV_per_atom": 156, "magnetic_order": "none"}, "notes_on_the_results": {"notes": ["The basins leave out 3% of the cell, where the density is under 0.001 electrons per bohr³.", "The remaining notes are on the crystal's structure and ground state.", "The crystal's relaxation began in space group P-1 with 11 atoms in the primitive cell, and ended within 0.03 Å of the higher symmetry of space group C2/m."]}, "run_times": {"this_property": ["Our DFT code, r²SCAN single point with Bader charges (11 atoms, 448 k-points): 23 s on 16 vCPUs (AMD EPYC)."]}}